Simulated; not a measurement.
{"formula": "Ga4SnSe7", "space_group": "Pc", "property": "Mössbauer parameters", "of": {"nucleus": "119Sn"}, "method": {"name": "r²SCAN+rVV10", "program": "dft", "known_error": "In our tests its isomer shifts missed 27 measured ones by 0.12 mm/s on average, and its splittings were typically a quarter off, and too large for tin(II)."}, "notes": ["The parameters are for atoms at rest. Velocities are for the γ ray of 23.87 keV. The splitting has the sign of eQVzz, for the excited level's tabulated quadrupole moment Q of −132 mb (Stone, IAEA, INDC(NDS)-0833, 2021).", "The isomer shift is against CaSnO₃ or SnO₂, from the density at the nucleus by a straight line that is fitted to the measured shifts of 27 sites. How well it ranks similar crystals hasn't been tested.", "Spin–orbit coupling is left out, which can move the gradients at and beside Sn. In our tests it moved some heavy elements' by next to nothing, and Bi's in Bi₂Se₃ by over half.", "The remaining notes are on the crystal's structure and ground state.", "The gap in r²SCAN+rVV10 is typically 20 to 30% too narrow, by our tests."], "structure": {"cell": {"a": 7.592, "b": 6.676, "c": 13.044, "beta": 106.78}, "sites": [["Ga", "2a", 0, 0.0614, 0], ["Ga", "2a", 0.2489, 0.4238, 0.5076], ["Ga", "2a", 0.3726, 0.2476, 0.2429], ["Ga", "2a", 0.5031, 0.073, 0.0028], ["Sn", "2a", 0.847, 0.3685, 0.1936], ["Se", "2a", 0.0909, 0.0583, 0.194], ["Se", "2a", 0.2115, 0.2444, 0.9232], ["Se", "2a", 0.3727, 0.413, 0.695], ["Se", "2a", 0.487, 0.2683, 0.4393], ["Se", "2a", 0.6096, 0.0537, 0.1965], ["Se", "2a", 0.7293, 0.2676, 0.9535], ["Se", "2a", 0.9539, 0.2745, 0.4344]], "relaxed_in": "r²SCAN+rVV10", "starting_structure": "a measured one from the Crystallography Open Database"}, "values": {"sites": {"Sn": {"isomer_shift_mm_per_s": 3.47, "quadrupole_splitting_mm_per_s": 1.14, "Vzz_1e21_V_per_m2": -13.3, "asymmetry": 0.46, "Vzz_axis": "at 40° to its shortest bond (to Se)"}}}, "ground_state": {"method": "r²SCAN+rVV10", "program": "dft", "energy_above_hull_meV_per_atom": 0, "magnetic_order": "none"}, "notes_on_the_results": {"notes": ["By Löwdin's projections, Sn's valence shell holds 1.87 s and 1.67 p electrons, of which the p orbital along the axis of Vzz holds 0.67 electrons, and the two across it 0.50 each on average. These counts move charge from anions to cations, so they compare only between sites with like neighbours, and to about 0.03 electron. In our tests an imbalance of under 0.2 electron followed the gradient poorly. In a few test crystals an s electron was worth about +3.6 mm/s of shift, and a p electron −0.4."]}, "run_times": {"this_property": ["r²SCAN+rVV10 single point with electric field gradients (24 atoms, 72 k-points): 48 s on 16 vCPUs (AMD EPYC).", "r²SCAN+rVV10 single point (24 atoms, 72 k-points): 82 s on 16 vCPUs (AMD EPYC).", "Together these used 35 vCPU-minutes."]}}